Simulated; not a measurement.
{"formula": "Na2MnHf2Te6", "space_group": "C2/m", "property": "altermagnetism and spin splitting", "method": {"name": "r²SCAN+rVV10", "program": "dft", "known_error": "Its classing of a given order agreed with a second analysis for all 137 antiferromagnets in our tests, so it is as sure as the calculated order and structure."}, "notes": ["These values belong to the calculated collinear order, which may well not be the real one, and another order would have others.", "The values leave out spin–orbit coupling.", "The remaining notes are on the crystal's structure and ground state.", "Without a U, the gap in r²SCAN+rVV10 of a compound with moments on an open d shell can be several times too narrow.", "With spin–orbit coupling a gap in r²SCAN+rVV10 is usually too narrow, so it needn't be nearer the real one than the gap without.", "r²SCAN+rVV10 can choose the wrong magnetic order, or give one to a crystal that really has none."], "caution": "The crystal's structure or ground state is in some doubt; see the notes after the results.", "structure": {"cell": {"a": 7.119, "b": 12.391, "c": 7.841, "beta": 107.79}, "sites": [["Na", "4g", 0, 0.1647, 0], ["Mn", "2c", 0, 0, 0.5], ["Hf", "4h", 0, 0.3316, 0.5], ["Te", "4i", 0.2649, 0, 0.2796], ["Te", "8j", 0.2442, 0.1669, 0.723]], "relaxed_in": "r²SCAN+rVV10", "starting_structure": "a calculated one from the Alexandria database"}, "values": {"is_altermagnet": false, "largest_spin_moment_within_a_sphere_μB": 4.45}, "ground_state": {"method": "r²SCAN+rVV10", "program": "dft", "energy_above_hull_meV_per_atom": 24, "magnetic_order": "antiferromagnetic"}, "notes_on_the_results": {"notes": ["In the calculated order, spins are parallel out to 7.12 Å, and opposed in all of the Mn–Mn pairs at 7.15 Å and in all at 7.84 Å. The real crystal's pattern can be another.", "It isn't an altermagnet, since a translation takes one spin's atoms to the other's, which makes the two spins' bands the same at every k-point. None of the orders that were searched is one.", "The remaining notes are on the crystal's structure and ground state.", "The ground state's band edges weren't searched for again with spin–orbit coupling, so its gap with that may be too wide."]}}